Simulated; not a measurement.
{"formula": "SrS", "space_group": "Fm-3m", "property": "the gap in a hybrid made for molecules, with unscreened exchange at long range", "method": {"name": "a long-range corrected hybrid, starting from the crystal as relaxed in r²SCAN+rVV10", "program": "dft", "settings": {"hybrid": "LC-wPBE"}, "run_in": "LC-ωPBE", "as_run": ["The DFT code calculated the crystal as relaxed in r²SCAN+rVV10, with no atom moved, in LC-ωPBE, which has no exact exchange at short range and 100% at long range, on PBE."], "in_general": "CAM-B3LYP (Yanai et al., 2004) and LC-ωPBE (Vydrov and Scuseria, 2006) lack a crystal's screening. Spin–orbit coupling and zero-point motion are left out. Allowing for those, in our tests CAM-B3LYP's gaps were 1 to 3 eV too wide in semiconductors and main-group oxides, and LC-ωPBE's 4 to 5, reaching 5 and 7 with partly filled d shells. CAM-B3LYP was within about 1 eV in alkali halides and alkaline-earth fluorides. The DFT code gives the levels and the moments. Our own scripts find the band edges, taking levels between the k-mesh's points from a like hybrid of shorter range."}, "notes": ["The DFT code calculated the crystal as relaxed in r²SCAN+rVV10, with no atom moved, in LC-ωPBE, which has no exact exchange at short range and 100% at long range, on PBE."], "structure": {"cell": {"a": 6.017}, "sites": [["Sr", "4a", 0, 0, 0], ["S", "4b", 0.5, 0.5, 0.5]], "relaxed_in": "r²SCAN+rVV10", "starting_structure": "a measured one from the Crystallography Open Database"}, "values": {"band_gap_by_LC-ωPBE_in_eV": 8.3}, "notes_on_the_results": {"notes": ["Band gap (LC-ωPBE): 8.30 eV, indirect, from Γ to X. The least direct gap is 8.99 eV, at X. r²SCAN+rVV10's own gap is 2.85 eV, and its least direct gap is 3.33 eV."]}, "run_times": {"this_calculation": ["LC-ωPBE single point (2 atoms, 6×6×6 k-mesh): 4 s on 16 vCPUs (Intel Xeon)."]}}